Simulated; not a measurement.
{"formula": "Eu2GeO5", "space_group": "C2/c", "property": "magnetic ground state among collinear orders", "method": {"name": "r²SCAN", "program": "dft", "known_error": "On compounds whose moments are Eu's in our tests, it told rightly whether a magnet has a net moment or is an antiferromagnet in 40 of 65, gave a net moment to 25 of the 51 antiferromagnets, and gave moments to all 6 that have no magnetic order. Its competing phases and elements may have used any of our builds. Put on one zero, their energies agreed within 0.13 meV per atom in nine of ten, but about one magnetic run in fifty ended in another state."}, "notes": ["The moments are spins alone, and a site's is that within a sphere whose radius is about 0.4 of its atom's shortest bond.", "A label such as Eu1 counts that element's sites, in the structure's order.", "r²SCAN puts Eu's filled 4f levels too high, which narrows the gap of a compound of divalent Eu or closes it, and its volume can be 5% too small. It also binds trivalent Eu too weakly, by about 0.6 eV for each Eu atom beyond its usual error, in our test against measurement.", "Beside the open 4f shell of trivalent Ce, Eu or Yb, the gap in r²SCAN usually opens at the 4f levels, and was 4 to 8 times too narrow in our tests on five oxides."], "caution": "Some of these results are doubtful; see the notes after them.", "structure": {"cell": {"a": 15.013, "b": 6.979, "c": 10.739, "beta": 121.86}, "sites": [["Eu", "8f", 0.0362, 0.244, 0.4666], ["Eu", "8f", 0.1401, 0.1219, 0.8363], ["Ge", "8f", 0.1826, 0.4104, 0.3091], ["O", "8f", 0.0152, 0.0942, 0.8944], ["O", "8f", 0.0848, 0.5002, 0.1382], ["O", "8f", 0.1172, 0.2088, 0.3231], ["O", "8f", 0.199, 0.148, 0.6743], ["O", "8f", 0.2021, 0.4256, 0.9443]], "relaxed_in": "r²SCAN", "starting_structure": "a guess, made by putting other elements into another crystal's structure, and relaxing or resizing it with learned potentials"}, "values": {"magnetic_order": "antiferromagnetic", "kind_of_order_is_decided_in_this_method": true, "net_moment_μB_per_formula_unit": 0.0, "site_moments_μB": {"Eu1": [5.95, -5.95], "Eu2": [5.94, -5.94], "O1": [0.14, -0.14], "O3": [0.03, -0.03], "O4": [0.03, -0.03], "O5": 0.0}, "list_of_orders": [{"order": "parallel spins", "energy_meV_per_magnetic_atom": 0}, {"order": "the ground state's order (spins opposed in none of the Eu1–Eu2 pairs at 3.55 Å, half of the Eu2–Eu2 pairs at 3.77 Å and none of the Eu1–Eu2 pairs at 4.25 Å)", "energy_meV_per_magnetic_atom": 0.1}, {"order": "spins opposed in none of the Eu1–Eu2 pairs at 3.55 Å, all of the Eu2–Eu2 pairs at 3.77 Å and none of the Eu1–Eu2 pairs at 4.25 Å", "energy_meV_per_magnetic_atom": 1.1}, {"order": "spins opposed in all of the Eu1–Eu2 pairs at 3.55 Å, all of the Eu2–Eu2 pairs at 3.77 Å and none of the Eu1–Eu2 pairs at 4.25 Å", "energy_meV_per_magnetic_atom": 7.3}]}, "ground_state": {"method": "r²SCAN", "program": "dft", "energy_above_hull_meV_per_atom": 24}, "notes_on_the_results": {"notes": ["By their coarse meshes of k-points, the list's energies can be several meV off.", "The crystal lies 24 meV per atom above another structure of this formula, one built by analogy with a form of Y₂GeO₅, in space group Pnma.", "Another structure of this formula, one from the Materials Project in space group P2_1/c, lies 21 meV per atom below the crystal.", "Its Eu has a moment of about 6 μB, which marks it as trivalent, or nearly so. The real trivalent ion has no moment in its ground state, since its orbital moment, which is left out here, cancels its spin. r²SCAN also puts its one empty majority-spin 4f level at or just above the Fermi level, which closes any real gap or makes it far too narrow.", "Spins are parallel out to 3.64 Å, and opposed in half of the Eu2–Eu2 pairs at 3.77 Å and in none of the Eu1–Eu2 pairs at 3.88 Å. The spins form (110) layers 1.5 to 3.1 Å apart, three up and three down.", "This is the lowest state found from 53 collinear starts. The list's distances and energies, per Eu, are from rougher runs with fewer k-points, on the structure relaxed from parallel spins. With the two compared states relaxed and with the full k-points, this state lies 3.9 meV per Eu below parallel spins. The list leaves out further states, from +2.6 up.", "In its magnetic order, a distortion strains the crystal by up to 0.5% and shifts atoms by up to 0.05 Å, which is averaged out in the structure that is given. Before that averaging, half of Eu1 has 7 O (6 at 2.28 to 2.45 and 1 at 2.77 Å) and half has 7 O at 2.25 to 2.70 Å; half of Eu2 has 6 O at 2.28 to 2.35 Å and half has 6 O at 2.27 to 2.37 Å."]}}